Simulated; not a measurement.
{"material": "amorphous BeO on InAs", "family": "amorphous insulators on silicon, germanium and other cubic channels", "design": {"channel": "InAs", "host": "Be", "guest": null, "share": 0.1, "nitrogen": 0}, "what": "one periodic stack of amorphous BeO and InAs(001), with two interfaces", "formula": "Be113In48As40O125", "method": "A stack is periodic, with two abrupt interfaces on InAs(001), and has no native oxide, interlayer, hydrogen or fixed charge. Both of the channel's faces end in In. The insulator has just enough extra anions to take the electrons of the faces' cut bonds. The insulator was melted and quenched between the faces by the learned potential PET-MAD, with every mass set to 25 u, under restraints that keep the channel whole, its back bonds free of anions, the anions apart and the film unpolarised. Then r²SCAN relaxed it for up to about eight steps at one k-point, with the channel's inner planes held, and lined up the two sides by the potentials at their atoms. The insulator's edges are medians over 6 cells of the glass alone, which PET-MAD quenched and r²SCAN relaxed. They are from PBE0 with 1/ε∞ of exact exchange, in one snapshot of PET-MAD's zero-point and 300 K vibrations. The channel's edges are HSE06's at r²SCAN's lattice, with the valence edge raised as spin–orbit coupling raises r²SCAN's. The code is our DFT code, but for the channel's lattice and spin–orbit shift and the glass's ε∞, which are VASP's.", "check_against_measurements": {"summary": "This method failed its check, against internal photoemission from one group on 12 channels and photoemission from seven groups on silicon. Between channels, a change in the insulator's conduction edge over the channel's valence edge was 0.68 eV off (root mean square), where 0.5 was allowed and predicting no change gives 0.70. A change of insulator was 0.69 eV off for electrons, against 0.64, and 0.87 for holes, against 0.92. Without silica, both were about twice as far off as predicting no change. Against internal photoemission, the conduction edges of insulators other than silica lay 0.5 eV too low on silicon, on average, and 0.5 eV too high on germanium. Barriers for holes were 0.7 eV too high on average, and Al₂O₃'s and HfO₂'s on silicon 0.9 to 2.3 eV too high. Nine of the alloy channels weren't compared, SiGe among them. The channel's gap, which the barrier for electrons subtracts, is unchecked, as are the density, the permittivity and the bonds.", "properties": {}}, "caveats": ["The potential feels no long-range field, and it sets where the ions near the interface end up, and so the interface's dipole. Melting eight pairs again in r²SCAN moved their mean barriers by up to 0.7 eV, and the standard errors leave that out.", "A stack has a gap if r²SCAN gives it over 0.3 eV at its one k-point. The others are averaged in, and the mean is unsound if they are the majority.", "By our own rule, a cell is partly crystallised if its cations' strongest Bragg peak is over half a perfect crystal's. Glassy ones have 0.15 to 0.4 of it, and some lie between.", "The hybrid's gaps of these glasses can miss those of real films by about 2 eV either way. Silica's is 9.9 eV against a measured 8.9 (Afanas'ev and Stesmans, 2000)."], "this_stack": {"electron_barrier_ev": 4.418, "hole_barrier_ev": 3.681, "r2scan_gap_at_one_k_point_ev": 1.327}, "mean_of_all_stacks": {"electron_barrier_ev": 4.703, "hole_barrier_ev": 3.396, "percent_with_a_gap": 100.0}, "partly_crystallised": false, "strongest_bragg_peak_of_the_cations": 0.103, "mean_atom_of_the_channel_faces": {"bonds_to_insulator_anions": 2.25, "bonds_to_insulator_cations": 0.438, "bonds_along_the_face": 0.0, "share_with_under_four_bonds": 0.0}, "largest_force_left_ev_angstrom": 0.115, "quench_ps": 15.0, "structure_from_learned_potential": {"lattice_angstrom": [[12.219, 0.0, 0.0], [0.0, 12.219, 0.0], [0.0, 0.0, 32.304]], "sites_fractional": [["In", 0.9688, 0.9508, 0.4708], ["In", 0.2586, 0.2991, 0.4916], ["In", 0.978, 0.4975, 0.4775], ["In", 0.2779, 0.7738, 0.4748], ["In", 0.4563, 0.0155, 0.4738], ["In", 0.7661, 0.2609, 0.4707], ["In", 0.5234, 0.5204, 0.4705], ["In", 0.7338, 0.7549, 0.4596], ["As", 0.1202, 0.3766, 0.4324], ["As", 0.352, 0.1512, 0.4277], ["As", 0.1294, 0.8699, 0.4266], ["As", 0.3812, 0.6312, 0.4262], ["As", 0.6235, 0.3695, 0.4258], ["As", 0.8799, 0.1162, 0.4276], ["As", 0.6048, 0.8975, 0.4267], ["As", 0.8752, 0.6234, 0.4221], ["In", 0.004, 0.2504, 0.3805], ["In", 0.2511, 0.006, 0.3795], ["In", 0.0032, 0.7479, 0.3776], ["In", 0.2473, 0.4986, 0.3816], ["In", 0.4958, 0.2455, 0.3786], ["In", 0.7485, 0.0033, 0.3785], ["In", 0.501, 0.7542, 0.3776], ["In", 0.749, 0.4962, 0.3779], ["As", 0.125, 0.125, 0.331], ["As", 0.375, 0.375, 0.331], ["As", 0.125, 0.625, 0.331], ["As", 0.375, 0.875, 0.331], ["As", 0.625, 0.125, 0.331], ["As", 0.875, 0.375, 0.331], ["As", 0.625, 0.625, 0.331], ["As", 0.875, 0.875, 0.331], ["In", 0.0, 0.0, 0.2837], ["In", 0.25, 0.25, 0.2837], ["In", 0.0, 0.5, 0.2837], ["In", 0.25, 0.75, 0.2837], ["In", 0.5, 0.0, 0.2837], ["In", 0.75, 0.25, 0.2837], ["In", 0.5, 0.5, 0.2837], ["In", 0.75, 0.75, 0.2837], ["As", 0.125, 0.375, 0.2364], ["As", 0.375, 0.125, 0.2364], ["As", 0.125, 0.875, 0.2364], ["As", 0.375, 0.625, 0.2364], ["As", 0.625, 0.375, 0.2364], ["As", 0.875, 0.125, 0.2364], ["As", 0.625, 0.875, 0.2364], ["As", 0.875, 0.625, 0.2364], ["In", 0.0, 0.25, 0.1891], ["In", 0.25, 0.0, 0.1891], ["In", 0.0, 0.75, 0.1891], ["In", 0.25, 0.5, 0.1891], ["In", 0.5, 0.25, 0.1891], ["In", 0.75, 0.0, 0.1891], ["In", 0.5, 0.75, 0.1891], ["In", 0.75, 0.5, 0.1891], ["As", 0.125, 0.125, 0.1418], ["As", 0.375, 0.375, 0.1418], ["As", 0.125, 0.625, 0.1418], ["As", 0.375, 0.875, 0.1418], ["As", 0.625, 0.125, 0.1418], ["As", 0.875, 0.375, 0.1418], ["As", 0.625, 0.625, 0.1418], ["As", 0.875, 0.875, 0.1418], ["In", 0.0062, 0.9931, 0.0961], ["In", 0.2552, 0.2489, 0.095], ["In", 0.0051, 0.4996, 0.0928], ["In", 0.2497, 0.7476, 0.0952], ["In", 0.497, 0.0061, 0.0951], ["In", 0.7505, 0.2502, 0.096], ["In", 0.5083, 0.4961, 0.0949], ["In", 0.7553, 0.7413, 0.0947], ["As", 0.1413, 0.3762, 0.045], ["As", 0.3904, 0.1418, 0.0455], ["As", 0.1274, 0.8703, 0.0472], ["As", 0.3777, 0.6208, 0.0492], ["As", 0.6439, 0.3829, 0.0479], ["As", 0.8893, 0.1307, 0.0538], ["As", 0.6267, 0.8754, 0.0508], ["As", 0.8797, 0.6218, 0.0433], ["In", 0.0306, 0.2302, 0.0026], ["In", 0.2508, 0.014, 0.0083], ["In", 0.9806, 0.7728, 0.9984], ["In", 0.2943, 0.4698, 0.999], ["In", 0.516, 0.2776, 0.997], ["In", 0.7694, 0.9952, 0.0129], ["In", 0.478, 0.7728, 0.0086], ["In", 0.8025, 0.4616, 0.995], ["O", 0.1334, 0.1062, 0.979], ["O", 0.4342, 0.7153, 0.5731], ["Be", 0.4688, 0.5877, 0.5749], ["O", 0.6788, 0.2065, 0.7788], ["O", 0.8896, 0.2295, 0.56], ["Be", 0.128, 0.7644, 0.9242], ["O", 0.8987, 0.7213, 0.7243], ["O", 0.8817, 0.194, 0.8519], ["Be", 0.8982, 0.4037, 0.8018], ["Be", 0.3883, 0.8863, 0.8633], ["O", 0.9339, 0.1216, 0.6526], ["Be", 0.008, 0.1349, 0.6942], ["O", 0.1456, 0.7986, 0.8178], ["O", 0.8765, 0.8288, 0.5731], ["Be", 0.7626, 0.9574, 0.6904], ["Be", 0.386, 0.4476, 0.5342], ["Be", 0.6113, 0.1258, 0.6817], ["Be", 0.2643, 0.8621, 0.8132], ["O", 0.7178, 0.5321, 0.8776], ["Be", 0.3961, 0.0788, 0.6932], ["Be", 0.0679, 0.4289, 0.5692], ["O", 0.6113, 0.2074, 0.9497], ["Be", 0.3145, 0.0538, 0.8062], ["Be", 0.3681, 0.7865, 0.7338], ["Be", 0.1254, 0.677, 0.6305], ["Be", 0.0257, 0.6265, 0.555], ["O", 0.3123, 0.8488, 0.7691], ["O", 0.4042, 0.3223, 0.5278], ["Be", 0.2498, 0.5312, 0.6059], ["Be", 0.4557, 0.3952, 0.8434], ["Be", 0.4041, 0.3814, 0.7598], ["Be", 0.7809, 0.4711, 0.9143], ["Be", 0.2406, 0.9699, 0.8883], ["O", 0.0164, 0.2661, 0.7093], ["O", 0.909, 0.6306, 0.5359], ["O", 0.2183, 0.0397, 0.7715], ["Be", 0.4598, 0.927, 0.9417], ["O", 0.507, 0.5667, 0.9145], ["O", 0.8838, 0.9023, 0.9813], ["Be", 0.2156, 0.5562, 0.5192], ["O", 0.475, 0.7782, 0.9426], ["Be", 0.046, 0.9507, 0.7384], ["O", 0.2082, 0.2941, 0.8865], ["O", 0.9312, 0.7307, 0.8139], ["O", 0.7813, 0.3737, 0.8211], ["Be", 0.074, 0.5435, 0.7454], ["Be", 0.5833, 0.5564, 0.8761], ["Be", 0.1079, 0.5435, 0.8773], ["Be", 0.0333, 0.9328, 0.8909], ["Be", 0.2797, 0.5136, 0.8063], ["Be", 0.0211, 0.8459, 0.8157], ["Be", 0.6781, 0.3317, 0.672], ["O", 0.633, 0.4623, 0.679], ["O", 0.0795, 0.1207, 0.5848], ["O", 0.2027, 0.365, 0.6832], ["Be", 0.9017, 0.4902, 0.7447], ["O", 0.2716, 0.173, 0.8233], ["O", 0.2925, 0.4746, 0.4989], ["Be", 0.8866, 0.9795, 0.759], ["Be", 0.5677, 0.9881, 0.883], ["Be", 0.5701, 0.7698, 0.8316], ["O", 0.7798, 0.9091, 0.7375], ["O", 0.8091, 0.0306, 0.5768], ["O", 0.5174, 0.0754, 0.7094], ["O", 0.5629, 0.9939, 0.9303], ["O", 0.6238, 0.6996, 0.6587], ["Be", 0.6069, 0.1325, 0.5419], ["Be", 0.1809, 0.3607, 0.6358], ["O", 0.5422, 0.5313, 0.6092], ["Be", 0.4155, 0.2053, 0.8059], ["O", 0.7814, 0.8468, 0.6686], ["O", 0.8568, 0.3705, 0.7505], ["O", 0.5648, 0.4774, 0.8363], ["Be", 0.9558, 0.4779, 0.9024], ["Be", 0.9206, 0.6578, 0.9131], ["O", 0.9689, 0.0431, 0.7273], ["O", 0.6088, 0.0924, 0.5894], ["Be", 0.3925, 0.2084, 0.548], ["Be", 0.4467, 0.548, 0.715], ["Be", 0.5765, 0.2763, 0.765], ["Be", 0.0989, 0.0177, 0.5558], ["O", 0.4913, 0.7709, 0.727], ["O", 0.5967, 0.0865, 0.8561], ["O", 0.6684, 0.8758, 0.6041], ["Be", 0.3443, 0.6852, 0.6584], ["Be", 0.9896, 0.6556, 0.701], ["O", 0.3382, 0.1701, 0.6709], ["Be", 0.5223, 0.0524, 0.7555], ["Be", 0.686, 0.8001, 0.6436], ["Be", 0.523, 0.6895, 0.9133], ["O", 0.2429, 0.6812, 0.5268], ["Be", 0.698, 0.0013, 0.5977], ["Be", 0.1959, 0.7652, 0.8627], ["Be", 0.1814, 0.2155, 0.5728], ["O", 0.3392, 0.5326, 0.5726], ["Be", 0.8081, 0.2943, 0.862], ["Be", 0.6817, 0.8883, 0.7696], ["O", 0.3929, 0.4549, 0.7996], ["O", 0.1891, 0.0837, 0.8974], ["O", 0.1483, 0.8681, 0.8936], ["Be", 0.501, 0.4098, 0.6202], ["O", 0.1483, 0.458, 0.6087], ["O", 0.0112, 0.7287, 0.9379], ["Be", 0.3617, 0.244, 0.6303], ["Be", 0.5822, 0.575, 0.6527], ["O", 0.237, 0.7492, 0.9514], ["O", 0.4817, 0.2664, 0.8406], ["O", 0.9005, 0.3282, 0.9799], ["Be", 0.1592, 0.1199, 0.8001], ["Be", 0.7285, 0.6616, 0.8787], ["Be", 0.8848, 0.9911, 0.9455], ["O", 0.0921, 0.3058, 0.5544], ["Be", 0.6495, 0.0866, 0.9418], ["Be", 0.8577, 0.7511, 0.5308], ["O", 0.0071, 0.3505, 0.8198], ["Be", 0.1657, 0.7931, 0.6885], ["O", 0.0933, 0.531, 0.5327], ["O", 0.4423, 0.0714, 0.794], ["O", 0.5174, 0.9003, 0.8497], ["O", 0.2648, 0.175, 0.5391], ["Be", 0.1095, 0.3284, 0.9111], ["O", 0.4338, 0.1828, 0.5967], ["O", 0.7252, 0.0683, 0.6746], ["O", 0.3789, 0.4286, 0.8796], ["O", 0.9325, 0.444, 0.5731], ["O", 0.5973, 0.235, 0.6588], ["O", 0.8304, 0.7277, 0.8871], ["Be", 0.0896, 0.1057, 0.9305], ["O", 0.4287, 0.8048, 0.6464], ["Be", 0.663, 0.3068, 0.9264], ["O", 0.9615, 0.8972, 0.8545], ["Be", 0.7183, 0.0918, 0.7886], ["Be", 0.156, 0.9078, 0.6054], ["O", 0.29, 0.7539, 0.697], ["Be", 0.7448, 0.8195, 0.5733], ["Be", 0.8927, 0.3491, 0.5453], ["O", 0.4844, 0.6747, 0.8086], ["O", 0.9845, 0.882, 0.7709], ["O", 0.3932, 0.3701, 0.6409], ["O", 0.1896, 0.4677, 0.837], ["Be", 0.7428, 0.3282, 0.7748], ["O", 0.0442, 0.1279, 0.8178], ["Be", 0.3226, 0.9379, 0.5497], ["Be", 0.2472, 0.64, 0.9276], ["O", 0.6408, 0.783, 0.7894], ["O", 0.9183, 0.5276, 0.7899], ["Be", 0.9103, 0.9571, 0.5672], ["Be", 0.4086, 0.4794, 0.9236], ["O", 0.9801, 0.5752, 0.8684], ["O", 0.2989, 0.5383, 0.9417], ["Be", 0.9651, 0.7456, 0.7648], ["Be", 0.9832, 0.8109, 0.5983], ["O", 0.712, 0.1677, 0.5217], ["O", 0.0342, 0.2379, 0.9301], ["Be", 0.6841, 0.4265, 0.8472], ["Be", 0.2298, 0.1797, 0.8704], ["O", 0.797, 0.2786, 0.6807], ["Be", 0.9154, 0.093, 0.8256], ["O", 0.3233, 0.9732, 0.6989], ["O", 0.6574, 0.6162, 0.4831], ["O", 0.0789, 0.6665, 0.7584], ["O", 0.5839, 0.3439, 0.5921], ["O", 0.4193, 0.3889, 0.9675], ["O", 0.027, 0.9296, 0.6097], ["Be", 0.5406, 0.0129, 0.8204], ["O", 0.4881, 0.1066, 0.5286], ["O", 0.8705, 0.3724, 0.8979], ["O", 0.7697, 0.0533, 0.9505], ["Be", 0.2625, 0.3969, 0.8704], ["O", 0.9832, 0.5289, 0.7114], ["Be", 0.688, 0.621, 0.5292], ["Be", 0.3339, 0.8268, 0.9457], ["Be", 0.03, 0.067, 0.6287], ["Be", 0.5097, 0.7334, 0.679], ["Be", 0.3303, 0.3874, 0.6824], ["Be", 0.5498, 0.7096, 0.7638], ["O", 0.0524, 0.705, 0.5921], ["O", 0.6075, 0.7041, 0.8741], ["Be", 0.8913, 0.7925, 0.854], ["Be", 0.3316, 0.8666, 0.6675], ["O", 0.8331, 0.0444, 0.7955], ["O", 0.214, 0.8808, 0.6453], ["Be", 0.9239, 0.304, 0.934], ["O", 0.992, 0.0157, 0.9226], ["O", 0.8712, 0.8217, 0.4897], ["Be", 0.8056, 0.1411, 0.5534], ["Be", 0.5043, 0.5415, 0.7978], ["O", 0.1296, 0.4331, 0.7581], ["O", 0.2013, 0.9441, 0.5639], ["O", 0.327, 0.7745, 0.8502], ["O", 0.2964, 0.9642, 0.8406], ["Be", 0.1099, 0.3547, 0.7166], ["O", 0.8739, 0.5485, 0.9353], ["Be", 0.8479, 0.5309, 0.5592], ["O", 0.1728, 0.6558, 0.8883], ["O", 0.7238, 0.7398, 0.539], ["O", 0.7218, 0.523, 0.5577], ["O", 0.3786, 0.9082, 0.9842], ["Be", 0.1719, 0.7034, 0.7855], ["Be", 0.82, 0.805, 0.7105], ["Be", 0.192, 0.9766, 0.6792], ["O", 0.3836, 0.4421, 0.7198], ["Be", 0.9406, 0.6077, 0.8246], ["O", 0.3562, 0.9191, 0.9101], ["Be", 0.4467, 0.8247, 0.5982], ["O", 0.1433, 0.9014, 0.7162], ["O", 0.2505, 0.6481, 0.6257], ["O", 0.6998, 0.4146, 0.946], ["Be", 0.5629, 0.2254, 0.6107], ["O", 0.2739, 0.6329, 0.7934], ["Be", 0.1072, 0.4107, 0.8048], ["Be", 0.3641, 0.6952, 0.8166], ["Be", 0.6109, 0.4609, 0.5709], ["Be", 0.01, 0.2154, 0.5666], ["O", 0.3511, 0.9072, 0.5037], ["O", 0.4495, 0.2662, 0.764], ["Be", 0.3204, 0.6663, 0.5644], ["O", 0.0779, 0.7094, 0.6728], ["O", 0.8687, 0.3767, 0.4994], ["O", 0.6378, 0.3817, 0.7548], ["Be", 0.2192, 0.1702, 0.6566], ["Be", 0.894, 0.3058, 0.7107], ["O", 0.6232, 0.9998, 0.7802], ["Be", 0.4764, 0.0608, 0.5801], ["O", 0.4454, 0.6126, 0.675], ["O", 0.674, 0.2977, 0.8775], ["Be", 0.9919, 0.2351, 0.8343], ["Be", 0.5859, 0.2145, 0.8578], ["Be", 0.6157, 0.4746, 0.726], ["O", 0.5104, 0.5098, 0.5353], ["O", 0.08, 0.4498, 0.9113], ["O", 0.42, 0.9441, 0.5818], ["Be", 0.2532, 0.9442, 0.7427], ["O", 0.5436, 0.5675, 0.7487], ["O", 0.223, 0.2492, 0.618], ["O", 0.1289, 0.0845, 0.6666], ["O", 0.9936, 0.992, 0.5316], ["Be", 0.8187, 0.1579, 0.6645]]}, "structure_after_r2scan": {"lattice_angstrom": [[12.219, 0.0, 0.0], [0.0, 12.219, 0.0], [0.0, 0.0, 32.304]], "sites_fractional": [["In", 0.9622, 0.948, 0.4682], ["In", 0.24, 0.3019, 0.4936], ["In", 0.9679, 0.4988, 0.4747], ["In", 0.2714, 0.7709, 0.4759], ["In", 0.447, 0.0166, 0.4726], ["In", 0.7562, 0.2596, 0.468], ["In", 0.5151, 0.5191, 0.4682], ["In", 0.726, 0.7532, 0.4581], ["As", 0.1132, 0.3766, 0.4317], ["As", 0.3416, 0.1522, 0.4269], ["As", 0.1262, 0.8675, 0.4264], ["As", 0.3742, 0.6326, 0.4255], ["As", 0.6142, 0.3675, 0.4241], ["As", 0.8754, 0.1163, 0.4268], ["As", 0.5991, 0.8988, 0.4268], ["As", 0.8684, 0.6247, 0.42], ["In", 0.0012, 0.248, 0.3801], ["In", 0.2488, 0.0026, 0.3794], ["In", 0.0016, 0.7467, 0.3772], ["In", 0.2444, 0.4962, 0.3815], ["In", 0.4894, 0.2393, 0.3782], ["In", 0.7455, 0.0007, 0.3784], ["In", 0.499, 0.7531, 0.3778], ["In", 0.7442, 0.4923, 0.3776], ["As", 0.125, 0.125, 0.331], ["As", 0.375, 0.375, 0.331], ["As", 0.125, 0.625, 0.331], ["As", 0.375, 0.875, 0.331], ["As", 0.625, 0.125, 0.331], ["As", 0.875, 0.375, 0.331], ["As", 0.625, 0.625, 0.331], ["As", 0.875, 0.875, 0.331], ["In", 0.0, 0.0, 0.2837], ["In", 0.25, 0.25, 0.2837], ["In", 0.0, 0.5, 0.2837], ["In", 0.25, 0.75, 0.2837], ["In", 0.5, 0.0, 0.2837], ["In", 0.75, 0.25, 0.2837], ["In", 0.5, 0.5, 0.2837], ["In", 0.75, 0.75, 0.2837], ["As", 0.125, 0.375, 0.2364], ["As", 0.375, 0.125, 0.2364], ["As", 0.125, 0.875, 0.2364], ["As", 0.375, 0.625, 0.2364], ["As", 0.625, 0.375, 0.2364], ["As", 0.875, 0.125, 0.2364], ["As", 0.625, 0.875, 0.2364], ["As", 0.875, 0.625, 0.2364], ["In", 0.0, 0.25, 0.1891], ["In", 0.25, 0.0, 0.1891], ["In", 0.0, 0.75, 0.1891], ["In", 0.25, 0.5, 0.1891], ["In", 0.5, 0.25, 0.1891], ["In", 0.75, 0.0, 0.1891], ["In", 0.5, 0.75, 0.1891], ["In", 0.75, 0.5, 0.1891], ["As", 0.125, 0.125, 0.1418], ["As", 0.375, 0.375, 0.1418], ["As", 0.125, 0.625, 0.1418], ["As", 0.375, 0.875, 0.1418], ["As", 0.625, 0.125, 0.1418], ["As", 0.875, 0.375, 0.1418], ["As", 0.625, 0.625, 0.1418], ["As", 0.875, 0.875, 0.1418], ["In", 0.0054, 0.9936, 0.0956], ["In", 0.2535, 0.2501, 0.0941], ["In", 0.0033, 0.5004, 0.0922], ["In", 0.2489, 0.7477, 0.0946], ["In", 0.4964, 0.0059, 0.0947], ["In", 0.75, 0.2503, 0.0956], ["In", 0.5073, 0.4966, 0.0945], ["In", 0.7544, 0.7416, 0.0941], ["As", 0.137, 0.3753, 0.0435], ["As", 0.3872, 0.1395, 0.0444], ["As", 0.1243, 0.8686, 0.046], ["As", 0.3753, 0.6191, 0.048], ["As", 0.639, 0.3797, 0.0468], ["As", 0.8863, 0.1291, 0.0524], ["As", 0.6225, 0.8734, 0.0494], ["As", 0.8752, 0.6192, 0.0419], ["In", 0.0257, 0.2279, 0.001], ["In", 0.2455, 0.0134, 0.007], ["In", 0.9757, 0.7718, 0.9976], ["In", 0.2912, 0.4686, 0.9978], ["In", 0.5099, 0.275, 0.9953], ["In", 0.7643, 0.9944, 0.0118], ["In", 0.4717, 0.7732, 0.0068], ["In", 0.7958, 0.4564, 0.9939], ["O", 0.1268, 0.1034, 0.9767], ["O", 0.4225, 0.715, 0.572], ["Be", 0.4578, 0.5881, 0.5723], ["O", 0.6674, 0.203, 0.7764], ["O", 0.8827, 0.2257, 0.5534], ["Be", 0.119, 0.7613, 0.9226], ["O", 0.8884, 0.7187, 0.721], ["O", 0.87, 0.1906, 0.8496], ["Be", 0.8875, 0.3998, 0.7997], ["Be", 0.3784, 0.8827, 0.861], ["O", 0.9209, 0.119, 0.6497], ["Be", 0.9946, 0.131, 0.6917], ["O", 0.1347, 0.7935, 0.8155], ["O", 0.8653, 0.827, 0.5704], ["Be", 0.7529, 0.9575, 0.6891], ["Be", 0.3754, 0.4485, 0.5327], ["Be", 0.5999, 0.1257, 0.6805], ["Be", 0.254, 0.8576, 0.8109], ["O", 0.7085, 0.528, 0.8762], ["Be", 0.3831, 0.0783, 0.6917], ["Be", 0.0585, 0.4272, 0.5662], ["O", 0.6026, 0.2032, 0.9474], ["Be", 0.303, 0.0502, 0.8039], ["Be", 0.357, 0.784, 0.7317], ["Be", 0.1156, 0.6766, 0.6273], ["Be", 0.0165, 0.6264, 0.5526], ["O", 0.2998, 0.8466, 0.7664], ["O", 0.3879, 0.3226, 0.5285], ["Be", 0.2413, 0.5259, 0.604], ["Be", 0.4468, 0.3914, 0.8414], ["Be", 0.3937, 0.3784, 0.7576], ["Be", 0.7718, 0.467, 0.913], ["Be", 0.2311, 0.9658, 0.8863], ["O", 0.0047, 0.2619, 0.7064], ["O", 0.8992, 0.6279, 0.534], ["O", 0.2065, 0.0377, 0.7688], ["Be", 0.4507, 0.9246, 0.9394], ["O", 0.4978, 0.5629, 0.9124], ["O", 0.8763, 0.8989, 0.9801], ["Be", 0.2061, 0.5576, 0.5185], ["O", 0.4654, 0.7741, 0.9404], ["Be", 0.0331, 0.9463, 0.7356], ["O", 0.1996, 0.2899, 0.8847], ["O", 0.9182, 0.7257, 0.8113], ["O", 0.7703, 0.371, 0.8188], ["Be", 0.0605, 0.5383, 0.7436], ["Be", 0.5738, 0.553, 0.8742], ["Be", 0.0975, 0.5402, 0.8758], ["Be", 0.0235, 0.9276, 0.8891], ["Be", 0.2708, 0.5093, 0.8043], ["Be", 0.0106, 0.8413, 0.8136], ["Be", 0.6678, 0.3322, 0.6696], ["O", 0.6237, 0.4626, 0.6766], ["O", 0.0684, 0.1195, 0.5818], ["O", 0.19, 0.3638, 0.6812], ["Be", 0.8895, 0.4857, 0.7423], ["O", 0.2607, 0.1696, 0.821], ["O", 0.282, 0.4763, 0.4975], ["Be", 0.8751, 0.9754, 0.7572], ["Be", 0.5594, 0.9847, 0.8807], ["Be", 0.5605, 0.7648, 0.8296], ["O", 0.7685, 0.9045, 0.7356], ["O", 0.7968, 0.0278, 0.5719], ["O", 0.5048, 0.0733, 0.7072], ["O", 0.5545, 0.9902, 0.9277], ["O", 0.6144, 0.6995, 0.6568], ["Be", 0.5952, 0.1335, 0.54], ["Be", 0.1684, 0.3582, 0.634], ["O", 0.5316, 0.5316, 0.607], ["Be", 0.4058, 0.2018, 0.8035], ["O", 0.7719, 0.8484, 0.6658], ["O", 0.8453, 0.3657, 0.748], ["O", 0.5557, 0.4746, 0.8342], ["Be", 0.9464, 0.4749, 0.9003], ["Be", 0.9098, 0.6565, 0.913], ["O", 0.9555, 0.0381, 0.7243], ["O", 0.5985, 0.0902, 0.587], ["Be", 0.3813, 0.206, 0.5468], ["Be", 0.4366, 0.546, 0.7128], ["Be", 0.5652, 0.2729, 0.7626], ["Be", 0.0896, 0.0161, 0.5528], ["O", 0.4805, 0.7684, 0.7253], ["O", 0.5875, 0.0827, 0.8532], ["O", 0.6574, 0.8729, 0.6007], ["Be", 0.3357, 0.6848, 0.6557], ["Be", 0.9798, 0.651, 0.6986], ["O", 0.3252, 0.171, 0.6702], ["Be", 0.5106, 0.0481, 0.7531], ["Be", 0.676, 0.8005, 0.6411], ["Be", 0.5134, 0.6856, 0.9117], ["O", 0.2315, 0.6812, 0.5282], ["Be", 0.6864, 0.9982, 0.5933], ["Be", 0.1853, 0.761, 0.8607], ["Be", 0.1723, 0.2097, 0.5714], ["O", 0.3308, 0.5289, 0.5715], ["Be", 0.7982, 0.2916, 0.8601], ["Be", 0.6713, 0.8841, 0.7677], ["O", 0.3843, 0.4517, 0.7973], ["O", 0.1796, 0.0794, 0.895], ["O", 0.1387, 0.8635, 0.8913], ["Be", 0.4866, 0.4108, 0.6174], ["O", 0.1381, 0.4555, 0.6064], ["O", 0.0022, 0.7263, 0.9363], ["Be", 0.3499, 0.2427, 0.629], ["Be", 0.5741, 0.5739, 0.6503], ["O", 0.2285, 0.7456, 0.9492], ["O", 0.4729, 0.2629, 0.8379], ["O", 0.8947, 0.3249, 0.9778], ["Be", 0.1483, 0.1175, 0.7978], ["Be", 0.719, 0.6572, 0.8774], ["Be", 0.8768, 0.987, 0.9442], ["O", 0.0873, 0.3038, 0.5499], ["Be", 0.6415, 0.0821, 0.9404], ["Be", 0.8495, 0.7487, 0.5284], ["O", 0.9959, 0.3468, 0.8178], ["Be", 0.1546, 0.7878, 0.6872], ["O", 0.0837, 0.5306, 0.531], ["O", 0.4311, 0.0678, 0.7917], ["O", 0.5071, 0.8968, 0.8473], ["O", 0.2549, 0.1683, 0.5379], ["Be", 0.1009, 0.3244, 0.9093], ["O", 0.423, 0.1815, 0.596], ["O", 0.7144, 0.0691, 0.6748], ["O", 0.37, 0.4238, 0.8775], ["O", 0.9229, 0.4385, 0.5697], ["O", 0.5865, 0.2348, 0.6572], ["O", 0.8208, 0.7236, 0.8855], ["Be", 0.081, 0.1016, 0.9285], ["O", 0.419, 0.8044, 0.6448], ["Be", 0.6538, 0.3031, 0.9247], ["O", 0.952, 0.8909, 0.8526], ["Be", 0.7059, 0.088, 0.7867], ["Be", 0.1445, 0.906, 0.603], ["O", 0.2791, 0.7509, 0.6946], ["Be", 0.7338, 0.816, 0.5702], ["Be", 0.8817, 0.3469, 0.5409], ["O", 0.4737, 0.6709, 0.8065], ["O", 0.9736, 0.8785, 0.7688], ["O", 0.3799, 0.37, 0.6388], ["O", 0.1814, 0.4612, 0.8343], ["Be", 0.7312, 0.3249, 0.7726], ["O", 0.0328, 0.1254, 0.8152], ["Be", 0.3125, 0.9386, 0.548], ["Be", 0.2378, 0.6355, 0.9258], ["O", 0.6312, 0.7783, 0.7873], ["O", 0.908, 0.5234, 0.7871], ["Be", 0.8982, 0.9549, 0.5629], ["Be", 0.4, 0.4753, 0.9217], ["O", 0.9714, 0.5698, 0.8653], ["O", 0.2898, 0.5336, 0.9397], ["Be", 0.9528, 0.7421, 0.7623], ["Be", 0.9709, 0.8108, 0.5963], ["O", 0.6994, 0.1676, 0.519], ["O", 0.0254, 0.2336, 0.9276], ["Be", 0.6741, 0.4225, 0.8457], ["Be", 0.2201, 0.1756, 0.8685], ["O", 0.7868, 0.279, 0.6773], ["Be", 0.9039, 0.0916, 0.8229], ["O", 0.3106, 0.9719, 0.6963], ["O", 0.6529, 0.6103, 0.4799], ["O", 0.068, 0.6625, 0.7557], ["O", 0.5706, 0.3437, 0.59], ["O", 0.414, 0.3868, 0.9655], ["O", 0.0159, 0.9281, 0.6078], ["Be", 0.5295, 0.0088, 0.8182], ["O", 0.476, 0.1087, 0.5274], ["O", 0.8614, 0.3687, 0.8959], ["O", 0.7618, 0.0492, 0.9489], ["Be", 0.2533, 0.3927, 0.8685], ["O", 0.9708, 0.5244, 0.7089], ["Be", 0.6803, 0.6167, 0.5262], ["Be", 0.326, 0.8227, 0.9439], ["Be", 0.0172, 0.0646, 0.6258], ["Be", 0.4999, 0.7319, 0.6773], ["Be", 0.318, 0.3853, 0.6808], ["Be", 0.5396, 0.7065, 0.7618], ["O", 0.0411, 0.7054, 0.5897], ["O", 0.5981, 0.6998, 0.8719], ["Be", 0.8811, 0.7871, 0.852], ["Be", 0.3203, 0.8655, 0.6651], ["O", 0.8211, 0.0404, 0.7934], ["O", 0.2039, 0.8785, 0.6424], ["Be", 0.916, 0.3002, 0.9321], ["O", 0.9835, 0.0108, 0.9208], ["O", 0.8653, 0.8188, 0.4875], ["Be", 0.7951, 0.1388, 0.5489], ["Be", 0.4948, 0.5381, 0.7958], ["O", 0.1169, 0.4279, 0.7559], ["O", 0.1903, 0.9414, 0.5614], ["O", 0.3165, 0.7709, 0.8475], ["O", 0.2858, 0.9601, 0.838], ["Be", 0.0979, 0.3502, 0.7147], ["O", 0.8652, 0.5453, 0.9333], ["Be", 0.8388, 0.5273, 0.5569], ["O", 0.1638, 0.6511, 0.8862], ["O", 0.7143, 0.7371, 0.5354], ["O", 0.7127, 0.5201, 0.5556], ["O", 0.3715, 0.9063, 0.9817], ["Be", 0.1601, 0.6979, 0.7836], ["Be", 0.8094, 0.803, 0.7076], ["Be", 0.1796, 0.9732, 0.6764], ["O", 0.3727, 0.4403, 0.7177], ["Be", 0.9295, 0.603, 0.8223], ["O", 0.3466, 0.9153, 0.9077], ["Be", 0.4367, 0.8245, 0.5966], ["O", 0.1308, 0.8976, 0.7133], ["O", 0.2424, 0.6499, 0.6204], ["O", 0.6925, 0.4098, 0.9446], ["Be", 0.5499, 0.2273, 0.6097], ["O", 0.2633, 0.6285, 0.7911], ["Be", 0.0973, 0.4054, 0.8029], ["Be", 0.3534, 0.6903, 0.8147], ["Be", 0.6002, 0.4607, 0.569], ["Be", 0.0027, 0.2134, 0.5614], ["O", 0.3435, 0.9073, 0.5025], ["O", 0.4381, 0.2629, 0.7614], ["Be", 0.3045, 0.6671, 0.568], ["O", 0.0696, 0.7032, 0.6702], ["O", 0.8577, 0.3781, 0.4956], ["O", 0.6263, 0.3781, 0.7518], ["Be", 0.2066, 0.1681, 0.6552], ["Be", 0.883, 0.3036, 0.7079], ["O", 0.6115, 0.9954, 0.7776], ["Be", 0.4664, 0.0604, 0.5789], ["O", 0.4344, 0.6113, 0.6728], ["O", 0.6639, 0.2949, 0.8756], ["Be", 0.9809, 0.2317, 0.8327], ["Be", 0.5761, 0.2108, 0.8559], ["Be", 0.6069, 0.4732, 0.7238], ["O", 0.501, 0.5101, 0.5329], ["O", 0.0704, 0.4457, 0.9091], ["O", 0.4094, 0.9442, 0.5804], ["Be", 0.2404, 0.9418, 0.7403], ["O", 0.5342, 0.5652, 0.7464], ["O", 0.2105, 0.2465, 0.6164], ["O", 0.1172, 0.0812, 0.6639], ["O", 0.9845, 0.9895, 0.529], ["Be", 0.8066, 0.1571, 0.6623]]}, "definitions": "The barrier for holes is the channel's valence edge less the insulator's, and that for electrons is the insulator's conduction edge less the channel's. By our own rule, the glass's valence edge passes over one filled level for every 20 anions, which in oxides usually puts it 0.2 to 0.7 eV under the highest, and with nitrogen can put it further. Its conduction edge passes over up to as many empty levels that are spread over fewer than ten atoms.", "run_times": ["r²SCAN and HSE06 on the channel's crystal in our DFT code (8 atoms): 52 s on 16 vCPUs (AMD EPYC).", "melt, quench and vibrations of the glass with PET-MAD, 6 runs (152 atoms): 3,662 to 5,825 s each on 4 vCPUs (AMD EPYC).", "r²SCAN relaxation of the glass in our DFT code, 6 runs (152 atoms): 61 to 230 s each on 16 vCPUs (AMD EPYC, Intel Xeon).", "levels of the glass in our DFT code, once with HSE06 and twice with dielectric-dependent PBE0, 6 runs (152 atoms): 126 to 235 s each on 16 vCPUs (AMD EPYC, Intel Xeon).", "melt and quench of the insulator on the channel with PET-MAD, 10 runs (326 atoms): 836 to 2,962 s each on 16 vCPUs (AMD EPYC, Intel Xeon).", "r²SCAN relaxation of the stack in our DFT code, 10 runs (326 atoms): 229 to 848 s each on 16 vCPUs (AMD EPYC, Intel Xeon)."]}